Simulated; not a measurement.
{"formula": "CsRbPuBr6", "space_group": "Cc", "property": "orbital make-up of the electronic states", "method": {"name": "r²SCAN+U (U = 1 eV on Pu), with Löwdin's projections of the states", "program": "dft", "known_error": "We haven't tested it with a U on an f shell, and without a U another choice of orbitals often changes a share by 10 to 60% of itself, and typically moves a centre by 0.1 eV, or by 0.3 for an early metal's d and 0.7 for a metal's p."}, "notes": ["The DFT code projects the states on free atoms' orbitals, made orthogonal by Löwdin's method, and our own script averages over energy, so counts and shares are approximate.", "A shell's centre is the mean energy of the middle 80% of its filled states, over all its element's atoms, and its marks are the means around their 10% and 90% points. Its count includes its share of the bonds, so a formally empty shell has one too.", "Energies are from the valence-band top, and states are counted down to −12 eV, or −17 for Cs 5p, Rb 4p, Pu 6d and Br 4p. A shell may have gaps between its marks, so its centre is a mean and needn't be a level. Weight in a distant band can pull a mark far out, and the centre too.", "The U lowers the filled states of the shell that it acts on and raises the empty ones, so these figures depend on its size.", "In reality the 5f states of Pu are much changed by spin–orbit coupling and by correlation, which are left out, so their figures are only a rough guide.", "The shares of the highest filled and the lowest empty state are means over any states that are degenerate with them. Those within 0.3 eV can differ, since a flatter band nearby can outweigh that state.", "The rest of the states lies in shells that aren't named, such as most elements' outer s, or in no orbital, as between the atoms. Most metals' empty p shells aren't projected on, so their neighbours' counts and shares take in part of that weight.", "The empty d shell of Cs isn't projected on, so the other atoms' shares take in part of that weight.", "The d shell of Pu is wide enough to take in part of the neighbours' states, so its weight in the filled states can be too high.", "These states are calculated without spin–orbit coupling, which would split Br 4p, Cs 5p and Rb 4p.", "The remaining notes are on the crystal's structure and ground state.", "With spin–orbit coupling a gap in r²SCAN+U is usually too narrow, so it needn't be nearer the real one than the gap without.", "r²SCAN+U can choose the wrong magnetic order, or give one to a crystal that really has none."], "caution": "The crystal's structure or ground state is in some doubt; see the notes after the results.", "structure": {"cell": {"a": 7.8, "b": 13.744, "c": 12.66, "beta": 90.1}, "sites": [["Cs", "4a", 0, 0.0026, 0], ["Rb", "4a", 0.0041, 0.3316, 0.2518], ["Pu", "4a", 0.0015, 0.3368, 0.8694], ["Br", "4a", 0.0273, 0.166, 0.7552], ["Br", "4a", 0.2328, 0.0926, 0.2495], ["Br", "4a", 0.2383, 0.4356, 0.748], ["Br", "4a", 0.2581, 0.2638, 0.9974], ["Br", "4a", 0.2693, 0.2553, 0.5], ["Br", "4a", 0.4825, 0.0041, 0.9894]], "relaxed_in": "r²SCAN+U (U = 1 eV on Pu)", "starting_structure": "a calculated one from the Alexandria database"}, "values": {"filled_shells": {"Cs 5p": {"electrons_per_atom": 6.0, "centre_eV": -6.61, "lower_mark_eV": -6.6, "upper_mark_eV": -6.6}, "Rb 4p": {"electrons_per_atom": 6.0, "centre_eV": -9.52, "lower_mark_eV": -9.6, "upper_mark_eV": -9.5}, "Pu 6d": {"electrons_per_atom": 2.3, "centre_eV": null, "lower_mark_eV": null, "upper_mark_eV": -1.4}, "Pu 5f": {"electrons_per_atom": 4.9, "centre_eV": -1.68, "lower_mark_eV": -2.2, "upper_mark_eV": -0.4}, "Br 4p": {"electrons_per_atom": 5.4, "centre_eV": -1.2, "lower_mark_eV": -2.3, "upper_mark_eV": -0.3}}, "shares_within_0.3_eV_of_the_valence_band_top_percent": {"Br 4p": 89, "Pu 5f": 10, "the rest": 1}, "shares_within_0.3_eV_of_the_conduction_band_bottom_percent": {"Pu 5f": 82, "Br 4p": 17, "the rest": 2}, "shares_of_the_highest_filled_state_percent": {"Br 4p": 68, "Pu 5f": 30, "the rest": 1}, "shares_of_the_lowest_empty_state_percent": {"Pu 5f": 93, "Br 4p": 6, "the rest": 1}, "other_spins_edge_below_the_valence_band_top_eV": 0.13, "other_spins_edge_above_the_conduction_band_bottom_eV": 1.2, "top_and_bottom_have_opposite_spins": false}, "ground_state": {"method": "r²SCAN+U", "program": "dft", "energy_above_hull_meV_per_atom": 6, "magnetic_order": "ferromagnetic", "kind_of_order_is_decided_in_this_method": false}, "notes_on_the_results": {"notes": ["Part of Pu 6d lies far down, among the s bands, which pull its lower mark down to −13.5 eV, and can pull its centre too, which comes out at −4.04 eV, so neither is given as a value.", "The highest energy at which Cs 5p holds most of the states is −6.54 eV, and the next band begins 3.65 eV above that. The highest energy at which Rb 4p holds most of the states is −9.49 eV, and the next band begins 2.80 eV above that.", "The remaining notes are on the crystal's structure and ground state.", "The crystal's relaxation moved far from the starting structure.", "The crystal's relaxation began in space group P-31c with 18 atoms in the primitive cell, and didn't keep that symmetry.", "The ground state's moments on plutonium are the spins alone, without the orbital moments that spin–orbit coupling brings. The real moments on plutonium, and their order, may be quite different, or they may vanish.", "The magnetic order is undecided, since the lowest states are too close to rank with confidence. The spins lie 7.8 Å or more apart and hardly couple, so they would be paramagnetic at all but the lowest temperatures.", "The gap depends on the order: in r²SCAN+U and on the same k-points, another state, with opposed spins and no net moment, has a gap that is 0.05 eV wider.", "The electrons with a U may settle in several states, and this is the lowest that a search found in this cell. An order of f orbitals can distort a crystal far more here than it really does."]}, "run_times": {"this_property": ["r²SCAN+U single point with density of states (18 atoms, 48 k-points, 320-point k-mesh for the density of states, spin-polarised): 2.9 min on 16 vCPUs (AMD EPYC)."]}}